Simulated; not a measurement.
{"formula": "Bi3O2(PO4)2", "space_group": "P-1", "property": "magnetic ground state among collinear orders", "method": {"name": "r²SCAN", "program": "dft", "known_error": "On insulators without a U in our tests, it told rightly whether a magnet has a net moment or is an antiferromagnet in 124 of 135, missed measured ordered moments by 0.4 μB on average, and gave an order to 9 of 22 that really have none. Its competing phases and elements may have used any of our builds. Put on one zero, their energies agreed within 0.13 meV per atom in nine of ten, but about one magnetic run in fifty ended in another state."}, "notes": ["The moments are spins alone, and a site's is that within a sphere whose radius is about 0.4 of its atom's shortest bond.", "A label such as Bi3 counts that element's sites, in the structure's order.", "The values with spin–orbit coupling rest on a further run, with no atom moved and the spins started along c. All the others leave it out."], "caution": "Some of these results are doubtful; see the notes after them.", "structure": {"cell": {"a": 6.863, "b": 7.075, "c": 9.209, "alpha": 111.94, "beta": 106.88, "gamma": 90.74}, "sites": [["Bi", "2i", 0.1959, 0.3282, 0.4036], ["Bi", "2i", 0.2293, 0.105, 0.977], ["Bi", "2i", 0.2745, 0.7271, 0.1978], ["P", "2i", 0.2313, 0.4663, 0.7944], ["P", "2i", 0.3154, 0.8647, 0.5991], ["O", "2i", 0.0697, 0.4855, 0.6448], ["O", "2i", 0.1004, 0.9618, 0.1248], ["O", "2i", 0.1224, 0.3389, 0.8597], ["O", "2i", 0.134, 0.8832, 0.6657], ["O", "2i", 0.2134, 0.3831, 0.184], ["O", "2i", 0.2708, 0.9312, 0.4514], ["O", "2i", 0.3256, 0.6755, 0.9392], ["O", "2i", 0.3771, 0.6467, 0.5396], ["O", "2i", 0.3928, 0.3568, 0.7221], ["O", "2i", 0.504, -0.002, 0.746]], "relaxed_in": "r²SCAN", "starting_structure": "a calculated one from the Materials Project"}, "values": {"magnetic_order": "antiferromagnetic", "kind_of_order_is_decided_in_this_method": true, "net_moment_μB_per_formula_unit": 0.0, "site_moments_μB": {"Bi3": [0.08, -0.08], "O2": [0.13, -0.13], "O5": [0.28, -0.28], "O6": [0.07, -0.07], "O7": [0.06, -0.06], "O10": [0.04, -0.04]}, "with_spin_orbit": {"sizes_of_spin_moments_μB": {"O": {"from": 0.0, "to": 0.27}}}, "without_it_on_the_same_k_points": {"sizes_of_spin_moments_μB": {"O": {"from": 0.0, "to": 0.28}}}, "list_of_orders": [{"order": "the ground state's order (spins opposed in all of the O5–O5 pairs at 4.62 Å, none at 5.44 Å, all at 5.61 Å and none at 6.44 Å)", "energy_meV_per_magnetic_atom": -7.4}, {"order": "spins opposed in all of the O5–O5 pairs at 4.62 Å, none at 5.44 Å, none at 5.61 Å and all at 6.44 Å", "energy_meV_per_magnetic_atom": -7.1}, {"order": "spins opposed in all of the O5–O5 pairs at 4.62 Å, none at 5.44 Å, none at 5.61 Å and none at 6.44 Å", "energy_meV_per_magnetic_atom": -6.7}, {"order": "spins opposed in all of the O5–O5 pairs at 4.62 Å, all at 5.44 Å, all at 5.61 Å and all at 6.44 Å", "energy_meV_per_magnetic_atom": -6.5}, {"order": "parallel spins", "energy_meV_per_magnetic_atom": 0}]}, "ground_state": {"method": "r²SCAN", "program": "dft", "energy_above_hull_meV_per_atom": 55}, "notes_on_the_results": {"notes": ["By their coarse meshes of k-points, the list's energies can be several meV off.", "Learned potentials relaxed some other structures of this formula and put them higher, and DFT didn't calculate them, so one may still be lower.", "Spins are opposed in all of the O5–O5 pairs at 4.62 Å and in none at 5.44 Å. The spins form alternating (1 −1 1) layers, 4.3 Å apart.", "This is the lowest state found from 35 collinear starts. The list's distances and energies, per magnetic atom, are from rougher runs with fewer k-points, on the structure relaxed from parallel spins. With the full k-points, and relaxed only where that promised a gain, this state lies 7.4 meV per magnetic atom below parallel spins. Relaxing this order promised next to no gain, so its structure is the one to which the parallel start relaxed. The list leaves out further states, from −6.3 up. The atoms that count as magnetic here are 1/10 of the O.", "The ground state's band edges weren't searched for again with spin–orbit coupling, so its gap with that may be too wide.", "In r²SCAN, a gap as narrow as this crystal's is often half the real one, or less.", "By the formula's charges, its Bi has a partly filled s shell, so in the real crystal those ions may split into two valences, and have no moments. In our tests the lowest forms of BaBiO₃, SrBiO₃ and BiO₂ had two Bi sites and no moments."]}}